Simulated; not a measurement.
{"formula": "Ca3Pd6PtB2", "space_group": "R-3m", "property": "electric field gradients and quadrupole couplings", "method": {"name": "r²SCAN", "program": "our DFT code", "known_error": "These runs use's own PAW data, which differ from the ground state's."}, "notes": ["The gradients are for atoms at rest. Vzz is the tensor's principal value of largest size. A coupling is the size of eQVzz/h, for the isotope's tabulated quadrupole moment Q (Stone, IAEA, INDC(NDS)-0833, 2021). A site's number counts its element's sites in the structure's order.", "Spin–orbit coupling is left out, which can move the gradients at and beside Pt. In our tests it moved some heavy elements' by next to nothing, and Bi's in Bi₂Se₃ by over half.", "We haven't compared a gradient at Pt with measurement, so the known error doesn't cover it."], "caution": "Some of these results are doubtful; see the notes after them.", "values": {"sites": {"Ca1": {"Vzz_1e21_V_per_m2": 3.35, "asymmetry": 0.0, "isotope": "43Ca", "quadrupole_coupling_size_MHz": 3.31, "highest_NQR_line_MHz": 0.709}, "Ca2": {"Vzz_1e21_V_per_m2": -0.37, "asymmetry": 0.0, "isotope": "43Ca", "quadrupole_coupling_size_MHz": 0.368, "highest_NQR_line_MHz": 0.079}, "Pd": {"Vzz_1e21_V_per_m2": -9.51, "asymmetry": 0.49, "isotope": "105Pd", "quadrupole_coupling_size_MHz": 152, "highest_NQR_line_MHz": 43.7}, "Pt": {"Vzz_1e21_V_per_m2": -30.7, "asymmetry": 0.0, "Vzz_axis": "along c"}, "B": {"Vzz_1e21_V_per_m2": -0.48, "asymmetry": 0.0, "isotope": "11B", "quadrupole_coupling_size_MHz": 0.472, "highest_NQR_line_MHz": 0.236}}}, "structure": {"cell": {"a": 5.489, "c": 22.764}, "sites": [["Ca", "3a", 0, 0, 0], ["Ca", "6c", 0, 0, 0.1454], ["Pd", "18h", 0.1653, 0.8347, 0.3977], ["Pt", "3b", 0, 0, 0.5], ["B", "6c", 0, 0, 0.3314]], "relaxed_in": "r²SCAN", "starting_structure": "a calculated one from the Open Quantum Materials Database"}, "ground_state": {"method": "r²SCAN", "program": "our DFT code", "energy_above_hull_meV_per_atom": 28, "magnetic_order": "none"}, "notes_on_the_results": {"notes": ["By Löwdin's projections in our DFT code, Pt's d orbitals hold 9.15 electrons, and dxy + dx²−y² − (dxz + dyz)/2 − dz² is +0.09, with z along the axis of Vzz. These counts move charge from anions to cations, so they compare only between sites with like neighbours, and to about 0.03 electron. A positive imbalance makes Vzz more positive, but uneven p orbitals, which aren't counted, often outweigh it.", "The gradient at Pd and Pt is what is left of large parts that cancel. In our repeats of gradients over 0.3 × 10²¹ V/m² that passed our other checks, our DFT code's and VASP's sizes differed by over a quarter at 3 of 36 sites of Pd.", "At Ca1, Ca2, Pd and B, a coarser mesh of k-points may change the gradient by up to a quarter, or by 0.04 × 10²¹ V/m² where it is small."]}, "run_times": {"this_property": ["Our DFT code, r²SCAN single point with electric field gradients (12 atoms, 1,323 k-points): 73 s on 4 vCPUs (Intel Xeon).", "Our DFT code, r²SCAN single point with electric field gradients on a coarser k-mesh as a check (12 atoms, 500 k-points): 45 s on 4 vCPUs (Intel Xeon).", "Our DFT code, r²SCAN single point (12 atoms, 500 k-points): 29 s on 4 vCPUs (AMD EPYC).", "Together these used 9.8 vCPU-minutes."]}}